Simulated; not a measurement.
{"formula": "V2IBr3", "space_group": "C2/m", "property": "altermagnetism and spin splitting", "method": {"name": "r²SCAN+U+rVV10 (U = 1 eV on V)", "program": "dft", "known_error": "Its classing of a given order agreed with a second analysis for all 137 antiferromagnets in our tests, so it is as sure as the calculated order and structure."}, "notes": ["These values belong to the calculated collinear order, which may well not be the real one, and another order would have others.", "In the calculated order, spins are opposed in all of the V2–V2 pairs at 3.76 Å and in all of the V1–V1 pairs at 3.81 Å. An element's sites are numbered as they come in the structure. The real crystal's pattern can be another.", "The values leave out spin–orbit coupling.", "The remaining notes are on the crystal's structure and ground state.", "In our tests on five chlorides and bromides, the gap in r²SCAN with a U was up to 1.5 eV too narrow.", "r²SCAN+U+rVV10 can choose the wrong magnetic order, or give one to a crystal that really has none."], "structure": {"cell": {"a": 16.692, "b": 3.892, "c": 13.172, "beta": 128.52}, "sites": [["V", "4i", 0.248, 0, 0.1227], ["V", "4i", 0.2507, 0, 0.6225], ["I", "4i", 0.1173, 0, 0.1906], ["Br", "4i", 0.1398, 0, 0.7053], ["Br", "4i", 0.3644, 0, 0.544], ["Br", "4i", 0.3632, 0, 0.0497]], "relaxed_in": "r²SCAN+U+rVV10 (U = 1 eV on V)", "starting_structure": "a guess, made by putting other elements into another crystal's structure, and relaxing or resizing it with learned potentials"}, "values": {"is_altermagnet": false, "largest_spin_moment_within_a_sphere_μB": 2.58}, "ground_state": {"method": "r²SCAN+U+rVV10", "program": "dft", "energy_above_hull_meV_per_atom": 14, "magnetic_order": "antiferromagnetic"}, "notes_on_the_results": {"notes": ["It isn't an altermagnet, since an inversion takes one spin's atoms to the other's, which makes the two spins' bands the same at every k-point. None of the orders that were searched is one."]}}